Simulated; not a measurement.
{"formula": "ZrCoCuSi2", "space_group": "I-4m2", "property": "magnetic moments under pressure", "method": {"name": "r²SCAN, from cells of slightly less and more volume with the shape and atoms relaxed, at 0 K", "program": "dft", "known_error": "In our tests of r²SCAN on three strongly magnetic metals, the net moment's fall with pressure was within 12% of the measured one in two of them, but three times too small in YFe₂, and in 29 crystals whose d ln m/d ln V was 1 or more, another meta-GGA found no magnetic order in half, and typically differed by a factor of two in the rest."}, "notes": ["The remaining notes are on the crystal's structure and ground state.", "r²SCAN puts the magnetic metals Cr, Fe and Co too low in energy beside many of their compounds, so one that has been made can seem unstable, most of all where that element is among its competing phases.", "r²SCAN can give a metal moments that are too large, or that the real one lacks, and can choose the wrong order."], "structure": {"cell": {"a": 3.716, "c": 10.011}, "sites": [["Zr", "2a", 0, 0, 0], ["Co", "2c", 0, 0.5, 0.25], ["Cu", "2d", 0, 0.5, 0.75], ["Si", "4e", 0, 0, 0.3842]], "relaxed_in": "r²SCAN", "starting_structure": "a calculated one from the Alexandria database"}, "values": {"log_moment_slope_with_log_volume": 1.84, "hydrostatic_bulk_modulus_GPa": 168}, "ground_state": {"method": "r²SCAN", "program": "dft", "energy_above_hull_meV_per_atom": 21, "magnetic_order": "antiferromagnetic"}, "notes_on_the_results": {"notes": ["With 2% less and more volume (steps of 0.02 in ln V), and the shape and atoms relaxed, in the same magnetic order, the pressure changes by +3.51 and −3.21 GPa, which is a bulk modulus of 168 GPa. Each 1% of volume changes a by 0.37% and c by 0.25%.", "The integral of the spin density's size, which is 0.28 μB per atom, changes by −3.72% when squeezed and by +3.62% when stretched, so d ln m/d ln V is 1.84."]}, "run_times": {"this_property": ["r²SCAN relaxation in a fixed cell, 5 runs (10 atoms, 845 k-points, spin-polarised): from 20 s (1 step) to 45 s (3 steps) on 16 vCPUs (AMD EPYC), summing to 2.5 min."]}}